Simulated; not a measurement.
{"formula": "ScRh4", "space_group": "I4/m", "property": "orbital make-up of the electronic states", "method": {"name": "r²SCAN, with Löwdin's projections of the states", "program": "our DFT code", "known_error": "In our tests on 61 crystals, our DFT code and VASP agreed within 0.05 eV on a centre and 1 point on a share nine times in ten, but another choice of orbitals often changes a share by 10 to 60% of itself, and typically moves a centre by 0.1 eV, or by 0.3 for an early metal's d and 0.7 for a metal's p."}, "notes": ["Our DFT code projects the states on free atoms' orbitals, made orthogonal by Löwdin's method, and our own script averages over energy, so counts and shares are approximate.", "A shell's centre is the mean energy of the middle 80% of its filled states, over all its element's atoms, and its marks are the means around their 10% and 90% points. Its count includes its share of the bonds, so a formally empty shell has one too.", "Energies are from the Fermi level, and states are counted down to −12 eV, or −17 for Sc 3d. A shell may have gaps between its marks, so its centre is a mean and needn't be a level. Weight in a distant band can pull a mark far out, and the centre too.", "Densities of states are of both spins, and are converged to about 5%, except beside narrow peaks and in dips. Those at the Fermi level are averaged over about 0.1 eV, so beside a steep edge they take in its tail.", "The rest of the states lies in shells that aren't named, such as most elements' outer s, or in no orbital, as between the atoms. Most metals' empty p shells aren't projected on, so their neighbours' counts and shares take in part of that weight.", "The d shell of Sc is wide enough to take in part of the neighbours' states, so its weight in the filled states and at the Fermi level can be too high."], "values": {"filled_shells": {"Sc 3d": {"electrons_per_atom": 1.8, "centre_eV": -2.53, "lower_mark_eV": -4.8, "upper_mark_eV": -0.5}, "Rh 4d": {"electrons_per_atom": 8.2, "centre_eV": -2.69, "lower_mark_eV": -4.7, "upper_mark_eV": -0.7}}, "states_at_the_fermi_level_per_eV_per_atom": 0.99, "mean_states_per_eV_per_atom_in_ranges_from_the_fermi_level": {"−1.5 to 0 eV": 1.34, "−0.3 to 0 eV": 1.01, "0 to 0.3 eV": 0.86, "0 to 1.5 eV": 0.77}, "shares_at_the_fermi_level_percent": {"Rh 4d": 86, "Sc 3d": 7, "the rest": 7}, "states_at_the_fermi_level_per_eV_per_atom_of_its_element": {"Sc 3d": 0.32, "Rh 4d": 1.07}}, "structure": {"cell": {"a": 6.118, "c": 3.924}, "sites": [["Sc", "2a", 0, 0, 0], ["Rh", "8h", 0.1912, 0.4007, 0]], "relaxed_in": "r²SCAN", "starting_structure": "a calculated one from the Alexandria database"}, "ground_state": {"method": "r²SCAN", "program": "our DFT code", "energy_above_hull_meV_per_atom": 90, "magnetic_order": "none"}, "notes_on_the_results": {"notes": ["Within 1.5 eV of the Fermi level the density of states, per eV and atom and averaged over about 0.1 eV, is highest (1.75) at −1.20 eV. Within 1.5 eV of the Fermi level it is lowest (0.48) at +1.10 eV."]}, "run_times": {"this_property": ["Our DFT code, r²SCAN single point with density of states (5 atoms, 11×11×11 k-mesh, 20×20×20 k-mesh for the density of states): 13 s on 16 vCPUs (AMD EPYC)."]}}